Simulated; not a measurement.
{"formula": "Sc8Fe2Pd", "space_group": "C2/m", "property": "plasma frequency and Fermi velocity", "method": {"name": "r²SCAN", "program": "The DFT code and BoltzTraP2 26.3.1", "known_error": "In our tests on 28 metals, its plasma frequencies missed the measured ones by 13% in the median and were mostly too high, most of all in the magnets Fe and FeSn, at 1.7 and 2.6 times the measured."}, "notes": ["BoltzTraP2 interpolated the bands from 2714 irreducible k-points. The sums over the Fermi surface are at 300 K, without spin–orbit coupling. The plasma frequency is Drude's, unscreened. All electrons are taken to have one mean free path λ, which isn't calculated. Correlations that make electrons heavier are left out.", "These are the figures of the magnetic order that is given, and can change much with that order.", "The remaining notes are on the crystal's structure and ground state.", "r²SCAN puts the magnetic metals Cr, Fe and Co too low in energy beside many of their compounds, so one that has been made can seem unstable, most of all where that element is among its competing phases.", "r²SCAN can give a metal moments that are too large, or that the real one lacks, and can choose the wrong order."], "structure": {"cell": {"a": 7.975, "b": 11.817, "c": 5.104, "beta": 107.2}, "sites": [["Sc", "4g", 0, 0.2227, 0], ["Sc", "4i", 0.3734, 0, 0.1945], ["Sc", "8j", 0.2025, 0.1308, 0.5981], ["Fe", "4h", 0, 0.312, 0.5], ["Pd", "2a", 0, 0, 0]], "relaxed_in": "r²SCAN", "starting_structure": "a calculated one from the Alexandria database"}, "values": {"plasma_frequency_eV": 1.33, "rms_fermi_velocity_1e5_m_per_s": 1.47, "resistivity_times_mean_free_path_1e-16_ohm_m2": 43.8, "lowest_plasma_frequency_eV": 1.26, "highest_plasma_frequency_eV": 1.42, "resistivity_times_mean_free_path_along_best_axis_1e-16_ohm_m2": 39.2, "resistivity_times_mean_free_path_along_worst_axis_1e-16_ohm_m2": 46.7}, "ground_state": {"method": "r²SCAN", "program": "dft", "energy_above_hull_meV_per_atom": 156, "magnetic_order": "antiferromagnetic"}, "notes_on_the_results": {"notes": ["The plasma frequency is 1.42 eV at 7° from a, 1.29 along b and 1.26 at 7° from the normal to the ab plane, with a root mean square of 1.33. On their own k-mesh, these sums have 0.65 states per eV and atom at the Fermi level.", "The resistivity times λ is 39.2 × 10⁻¹⁶ Ω m² at 3° from a, 46.5 along b and 46.7 at 3° from the normal to the ab plane, with a harmonic mean of 43.8."]}, "run_times": {"this_property": ["r²SCAN single point with band energies, 18 runs (22 atoms, 300 k-points, spin-polarised): from 2.8 min (bands at 355 k-points) to 11 min (bands at 340 k-points) on 16 vCPUs, summing to 2.0 h.", "BoltzTraP2, band interpolation and Boltzmann transport, 5 runs (22 atoms): from 3 s (24 bands, 54 irreducible k-points) to 54 s (26 bands, 2,714 irreducible k-points) on 4 vCPUs (AMD EPYC), summing to 75 s.", "Together these used 31 vCPU-hours."]}}